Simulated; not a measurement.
{"formula": "FeScO3", "space_group": "P6_3/mmc", "property": "band gap", "method": {"name": "HSE06, without phonons or spin–orbit coupling", "program": "dft", "known_error": "In our tests on 44 magnetic insulators of 3d metals, HSE06 missed the measured gap, mostly an edge of absorption, by 0.7 eV on average, and was usually too wide."}, "notes": ["Whether the gap is direct is judged in the zone of the magnetic cell, which is 4 times as large as the crystal's primitive cell and folds its bands.", "Excitations within a partly filled d shell can absorb light far below this gap.", "The remaining notes are on the crystal's structure and ground state.", "Another structure of this formula, one from the Materials Project in space group P6_3cm, lies 10 meV per atom below the crystal.", "r²SCAN+U can choose the wrong magnetic order, or give one to a crystal that really has none."], "caution": "The crystal's structure or ground state is in some doubt; see the notes after the results.", "structure": {"cell": {"a": 3.309, "c": 11.898}, "sites": [["Fe", "2c", "1/3", "2/3", 0.25], ["Sc", "2a", 0, 0, 0], ["O", "2b", 0, 0, 0.25], ["O", "4f", "1/3", "2/3", 0.0823]], "relaxed_in": "r²SCAN+U (U = 2.5 eV on Fe)", "starting_structure": "a calculated one from the Alexandria database"}, "values": {"band_gap_eV": 3.04, "gap_type": "indirect", "least_direct_gap_eV": 3.18, "sizes_of_the_largest_moments_within_atomic_spheres_μB": {"Fe": 3.86}}, "measured": ["Measured on ScFeO3 (R3c): ordered moment 3.71 μB (for Fe, 5 K, neutron powder diffraction)."], "ground_state": {"method": "r²SCAN+U", "program": "dft", "energy_above_hull_meV_per_atom": 33, "band_gap_eV": 2.0, "magnetic_order": "antiferromagnetic"}, "notes_on_the_results": {"notes": ["The remaining notes are on the crystal's structure and ground state.", "A non-collinear magnetic order, of which none was calculated, is likely to be lower.", "In its magnetic order, a distortion shifts atoms by up to 0.02 Å, which is averaged out in the structure that is given."]}, "run_times": {"this_property": ["HSE06 single point with band energies (40 atoms, 18 k-points, bands at 7 k-points, spin-polarised): 89 s on 32 vCPUs (AMD EPYC)."]}}